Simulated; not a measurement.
{"formula": "Sc2MnFeSi2C", "space_group": "Cm", "property": "Bader charges", "method": {"name": "r²SCAN, with Bader's analysis of the density", "program": "our DFT code", "known_error": "In our tests on over 100 crystals, our DFT code's and VASP's mean charges of an element differed by 0.01 e in the median, and by about 0.3 e at most, in perchlorates, where our DFT code's match a calculation with all the electrons."}, "notes": ["Sites are numbered by element in the order of the structure's list, and are given only where an element's atoms differ by 0.05 e or more.", "A Bader charge is not an oxidation state: in a salt it's usually smaller, and in an alloy it also counts how the atoms share the space.", "Our own script averages the atoms' charges, and gives any maximum of the density on a bond between two like atoms of a non-metal or metalloid to those atoms.", "Electrons between the atoms, as in an electride, count as an atom's unless the density has a maximum there.", "The remaining notes are on the crystal's structure and ground state.", "r²SCAN puts the magnetic metals Cr, Fe and Co too low in energy beside many of their compounds, so one that has been made can seem unstable, most of all where that element is among its competing phases.", "r²SCAN can give a metal moments that are too large, or that the real one lacks, and can choose the wrong order."], "values": {"mean_charges_e": {"Sc": 1.63, "Mn": 0.26, "Fe": -0.04, "Si": -0.91, "C": -1.66}, "charges_of_unlike_sites_e": {"Si1": -0.86, "Si2": -0.96}, "mean_basin_volumes_Å3": {"Sc": 10.6, "Mn": 12.2, "Fe": 12.8, "Si": 19.5, "C": 13.3}}, "structure": {"cell": {"a": 10.338, "b": 3.587, "c": 6.615, "beta": 126.44}, "sites": [["Sc", "2a", 0, 0, 0], ["Sc", "2a", 0.1321, 0, 0.5691], ["Mn", "2a", 0.3628, 0, 0.1994], ["Fe", "2a", 0.7689, 0, 0.3704], ["Si", "2a", 0.4231, 0, 0.6117], ["Si", "2a", 0.7051, 0, 0.9545], ["C", "2a", 0.5659, 0, 0.2854]], "relaxed_in": "r²SCAN", "starting_structure": "a calculated one from the Open Quantum Materials Database"}, "ground_state": {"method": "r²SCAN", "program": "our DFT code", "energy_above_hull_meV_per_atom": 5, "magnetic_order": "antiferromagnetic"}, "run_times": {"this_property": ["Our DFT code, r²SCAN single point with Bader charges (14 atoms, 576 k-points, spin-polarised): 2.4 min on 16 vCPUs (AMD EPYC)."]}}